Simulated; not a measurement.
{"formula": "HoAuSn", "space_group": "F-43m", "property": "refractive index and optical absorption", "method": {"name": "r²SCAN by independent particles, moved to HSE06's gap, without excitons, local fields, phonons or spin–orbit coupling", "program": "our DFT code", "known_error": "In our test on PbTe, whose gap spin–orbit coupling nearly closes, this method falsely made it a solar cell of 28% efficiency."}, "notes": ["The 4f electrons of Ho are held in the core, so every transition from or to them is missing, and the real crystal can absorb light below these onsets.", "Spin–orbit coupling, which is left out, may lower the onsets.", "The onsets share the error of HSE06's gap. In our tests on six semiconductors with 4f electrons in the core, HSE06's gap was narrower than the measured one, mostly an edge of absorption, by 0.35 eV on average and by up to 0.6.", "The remaining notes are on the crystal's structure and ground state.", "Ho is calculated as trivalent, with its 4f electrons held in the core, so their moment and levels are left out. Its PAW file is pslibrary's, regenerated with an added f projector that was set by agreement with VASP.", "In an intermetallic compound, boride, carbide or silicide of a transition metal, the gap in r²SCAN can be too wide as well as too narrow.", "With spin–orbit coupling a gap in r²SCAN is usually too narrow, so it needn't be nearer the real one than the gap without.", "The ground state's values with spin–orbit coupling are our DFT code's without it, plus the changes that VASP finds in r²SCAN, since our DFT code can't add it with our PAW files that hold 4f electrons in the core."], "caution": "Some of these results are doubtful; see the notes after them.", "values": {"refractive_index_at_long_wavelengths": 4.16, "electronic_permittivity": 17.3, "refractive_index_at_589_nm": 5.27, "abbe_number": null, "onset_of_direct_absorption_at_1_per_μm_eV": 1.52, "onset_above_band_gap_eV": 1.32, "onset_of_direct_absorption_at_10_per_μm_eV": 1.76, "direct_absorption_at_589_nm_per_μm": 49, "efficiency_of_an_ideal_solar_cell_0.5_μm_thick_by_direct_absorption_percent": 0.4}, "structure": {"cell": {"a": 6.657}, "sites": [["Ho", "4a", 0, 0, 0], ["Au", "4c", 0.25, 0.25, 0.25], ["Sn", "4b", 0.5, 0.5, 0.5]], "relaxed_in": "r²SCAN", "starting_structure": "a measured one from the Crystallography Open Database"}, "ground_state": {"method": "r²SCAN", "program": "our DFT code", "energy_above_hull_meV_per_atom": 0, "magnetic_order_without_4f_moments": "none"}, "notes_on_the_results": {"notes": ["Spin–orbit coupling takes much of r²SCAN's gap, so this spectrum, which lacks it, may be far from the real one.", "Every transition is moved up by 0.37 eV, which makes the least direct gap 1.50 eV, as in HSE06. The band gap in HSE06 is 0.20 eV, and without phonons nothing is absorbed between the two.", "The transition across r²SCAN's least direct gap, at Γ, is allowed: its Kane energy 2|p|²/m is 11.05 eV, as a mean over polarisations. That is summed over the 3 transitions within about 0.03 eV of the lowest.", "Up to 8 eV, the mean ε₂, smoothed, has peaks of 26 at 2.4 eV, 17 at 4.5 eV, 11 at 5.4 eV and 5.7 at 6.6 eV.", "Light of 589 nm lies above the direct gap, so the index there is the real part of a complex one, which we haven't tested and which can change fast with the wavelength. The index doesn't rise from 656 nm to 486, where it is 6.40 and 4.37, so it has no Abbe number.", "Sunlight (AM1.5G) offers 69.0 mA/cm² above the band gap of 0.20 eV, of which a film 500 nm thick on a mirror, with no reflection at its front, absorbs 28.2 by direct transitions. With only the radiative loss of a perfect absorber with that gap, a film's efficiency would be 0.4%. With so indirect a gap a real film also absorbs with a phonon's help, as silicon does, and could be far more efficient."]}, "run_times": {"this_property": ["Our DFT code, HSE06 single point with band energies (3 atoms, 6×6×6 k-mesh, bands at 1 k-point): 11 s on 16 vCPUs (AMD EPYC).", "Our DFT code, r²SCAN single point with independent-particle optics, 2 runs (3 atoms, 432 k-points): 6 s (1 k-point for the optics, 11 empty bands) and 17 s (20 empty bands) on 4 vCPUs (AMD EPYC).", "Together these used 4.5 vCPU-minutes."]}}